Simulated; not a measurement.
{"material": "amorphous Al₅₇Mg₃₃Si₁₀ oxide", "nominal_atomic_percent": {"Al": 23.9, "Mg": 13.84, "O": 58.07, "Si": 4.19}, "how_its_cells_were_made": "The learned potential PET-MAD-S 1.6 cooled 6 melts of about 100 atoms (starting temperature 3200 to 3500 K) at 70 to 77 K/ps, with its pressure corrected to DFT's, to 45% of their starting temperature, and then to 300 K in a few ps. VASP, in r²SCAN+rVV10 without spin, then relaxed each glass's atoms and volume at 0 K. Springs kept the hot anions from pairing. So fast a quench leaves more disorder than a real glass has, and the composition may really crystallise or unmix.", "cell": "Number 6 of 6. One cell's values scatter about the glass's.", "atoms_in_the_cell": {"Al": 24, "Mg": 14, "O": 58, "Si": 4}, "structure": {"method": "A learned potential's quench, last relaxed in r²SCAN+rVV10 by our DFT code.", "cubic_cell_side_angstrom": 10.342, "positions_angstrom": {"Al": [[2.18, 1.51, 5.66], [1.52, 4.47, 4.81], [7.44, 6.01, 9.51], [3.06, 2.57, 3.37], [7.58, 2.29, 4.7], [9.32, 4.43, 6.56], [5.05, 0.96, 5.05], [9.08, 9.98, 8.28], [9.8, 0.04, 5.37], [0.46, 4.15, 2.03], [0.82, 6.8, 2.72], [1.82, 7.65, 7.85], [9.35, 9.25, 2.59], [2.21, 6.05, 10.25], [4.82, 5.84, 7.61], [7.97, 2.52, 8.97], [7.28, 6.78, 6.71], [5.96, 7.22, 4.52], [9.74, 7.18, 9.08], [8.72, 5.31, 4.13], [3.92, 0.28, 0.92], [6.99, 9.9, 6.19], [5.04, 7.77, 9.71], [7.85, 3.39, 1.84]], "Mg": [[4.22, 8.68, 6.84], [5.6, 0.44, 8.56], [7.37, 9.07, 10.29], [2.28, 4.63, 7.5], [10.07, 4.17, 9.65], [10.02, 1.36, 0.37], [5.06, 3.57, 9.12], [2.49, 2.84, 0.26], [6.55, 6.5, 1.98], [1.77, 0.19, 2.85], [4.67, 4.04, 5.45], [10.13, 7.63, 5.82], [3.77, 7.71, 2.05], [0.89, 9.05, 0.5]], "O": [[1.22, 7.44, 9.68], [7.34, 9.85, 7.96], [1.14, 0.31, 9.66], [9.56, 9.01, 4.3], [5.83, 5.87, 6.01], [9.14, 1.23, 8.93], [4.18, 4.15, 7.42], [1.89, 8.01, 5.95], [9.11, 5.83, 10.1], [5.29, 0.44, 2.0], [2.27, 7.57, 3.39], [1.39, 5.63, 1.51], [0.85, 0.89, 4.74], [7.69, 9.53, 1.97], [5.21, 0.05, 6.58], [6.31, 2.17, 8.85], [5.28, 9.49, 10.08], [9.12, 4.49, 2.51], [1.5, 3.55, 3.28], [8.8, 3.84, 8.09], [2.8, 9.21, 8.17], [6.61, 7.24, 0.19], [3.41, 0.91, 4.41], [6.3, 10.29, 4.31], [1.76, 4.56, 9.37], [5.9, 2.46, 5.3], [9.29, 8.86, 9.67], [0.26, 6.87, 7.57], [0.04, 0.12, 1.86], [2.79, 9.37, 1.46], [4.11, 3.93, 0.57], [6.06, 5.2, 8.84], [4.5, 3.54, 3.22], [2.86, 1.62, 1.86], [5.67, 8.24, 2.89], [9.98, 9.5, 6.87], [8.43, 2.96, 0.27], [7.67, 2.14, 2.99], [4.66, 5.96, 2.46], [10.15, 7.88, 1.88], [8.04, 7.04, 8.22], [7.3, 6.3, 3.71], [3.58, 1.12, 9.6], [6.97, 8.2, 5.7], [8.72, 6.03, 5.91], [2.23, 1.31, 7.36], [3.09, 6.45, 7.78], [8.55, 3.73, 5.1], [0.23, 5.86, 4.12], [2.86, 5.6, 5.07], [2.79, 3.1, 5.22], [0.6, 3.03, 0.72], [5.34, 7.57, 7.99], [6.48, 4.47, 1.57], [8.24, 0.86, 5.65], [0.7, 4.23, 6.34], [4.31, 7.81, 5.06], [3.72, 6.95, 0.17]], "Si": [[6.26, 9.78, 2.76], [2.81, 7.21, 4.89], [4.86, 4.45, 1.92], [2.38, 0.38, 8.66]]}}, "density": {"method": "The volume that VASP's r²SCAN+rVV10 gave after the learned potential's quench.", "known_error": "It was 4% from the measured density (root mean square) in 45 oxide glasses and dense films.", "g_per_cm3": 3.04}, "thermal_conductivity": {"method": "Calculated by the harmonic theory of Allen and Feldman, in r²SCAN+rVV10 without spin, by our plane-wave PAW DFT code. That relaxed the cell's atoms again at its volume, to 0.003 eV/Å, and found its force constants by perturbation theory, at 500 eV and Γ. They were interpolated to 4×4×4 wavevectors, with the long-ranged forces of the Born charges. A mode's diffusivity sums its couplings to the others by the heat flux, and we gave that sum's delta function a Gaussian's standard deviation of 1.5 meV, which is four spacings of the lower half of the modes. The modes have Bose–Einstein statistics, and the structure is frozen at every temperature. Anharmonicity, the long free paths of sound waves, any electrons' heat and a film's interfaces are left out.", "known_error": "It usually reads low, and it failed its check on films. For about 55 bulk oxide glasses at room temperature, it gave a median 0.8 of the measured value, and 0.65 to 1.1 for eight in ten. About a quarter of those were measured as diffusivities, which we multiplied by our own heat capacities. For 19 oxide and nitride films the median was 0.8 too, but that range was 0.5 to 1.6, and it predicted the changes between one laboratory's films no better than assuming none. In–Zn and In–Ga–Zn oxides read 0.45 to 0.75, and no oxide of Hf or Zr could be checked. Other temperatures are nearly unchecked, and the cold values can be much lower still, as Si₃N₄'s was at 100 K.", "cautions": ["Some of these results are doubtful; see the notes after them."], "at_300_k_w_per_m_k": 1.35, "along_x_y_and_z_at_300_k_w_per_m_k": [1.46, 1.19, 1.41], "by_temperature_w_per_m_k": {"100 K": 0.542, "150 K": 0.845, "200 K": 1.07, "250 K": 1.23, "300 K": 1.35, "400 K": 1.5, "500 K": 1.59, "600 K": 1.64}, "notes_on_the_results": {"cautions": ["In this cell, halving or doubling the Gaussian changes the value at 100 K by 10%."]}}, "dielectric_response": {"method": "Perturbation theory in r²SCAN+rVV10 by our DFT code, on a shifted 2×2×2 mesh, with the ions' part from the harmonic modes at Γ. One soft mode can dominate that part in a cell.", "known_error": "These weren't themselves checked against measurements. In 356 oxide cells both constants were a median 2% above those of a method in VASP, whose static constant erred by about 25% against measured oxides. That one was 1.6 to 1.8 times too high for five of nine films with much La or Zr, and only 0.4 to 0.6 of the four highest measured constants, those of Nb₂O₅, SrTa₂O₆, LaLuO₃ and a bismuth borate.", "electronic_dielectric_constant": 2.76, "static_dielectric_constant": 8.29, "mean_born_charges_e": {"Al": 2.67, "Mg": 2.03, "O": -1.81, "Si": 3.1}}, "run_times": ["r²SCAN+rVV10 relaxation, perturbation theory with a field and Allen–Feldman sums in our DFT code (100 atoms): 425 s on 16 vCPUs (AMD EPYC)."]}